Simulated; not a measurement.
{"formula": "La3Ni7Ru2", "space_group": "R-3m", "property": "Bader charges", "method": {"name": "r²SCAN, with Bader's analysis of the density", "program": "our DFT code", "known_error": "In our tests on over 100 crystals, our DFT code's and VASP's mean charges of an element differed by 0.01 e in the median, and by about 0.3 e at most, in perchlorates, where our DFT code's match a calculation with all the electrons."}, "notes": ["Sites are numbered by element in the order of the structure's list, and are given only where an element's atoms differ by 0.05 e or more.", "A Bader charge is not an oxidation state: in a salt it's usually smaller, and in an alloy it also counts how the atoms share the space.", "Our own script averages the atoms' charges, and gives any maximum of the density on a bond between two like atoms of a non-metal or metalloid to those atoms.", "Electrons between the atoms, as in an electride, count as an atom's unless the density has a maximum there."], "structure": {"cell": {"a": 5.036, "c": 25.51}, "sites": [["La", "3a", 0, 0, 0], ["La", "6c", 0, 0, 0.1375], ["Ni", "3b", 0, 0, 0.5], ["Ni", "18h", 0.166, 0.834, 0.4153], ["Ru", "6c", 0, 0, 0.3319]], "relaxed_in": "r²SCAN", "starting_structure": "a calculated one from the Alexandria database"}, "values": {"mean_charges_e": {"La": 1.23, "Ni": -0.42, "Ru": -0.37}, "charges_of_unlike_sites_e": {"La1": 1.31, "La2": 1.18, "Ni1": -0.55, "Ni2": -0.4}, "mean_basin_volumes_Å3": {"La": 19.4, "Ni": 13.8, "Ru": 16.2}}, "ground_state": {"method": "r²SCAN", "program": "our DFT code", "energy_above_hull_meV_per_atom": 46, "magnetic_order": "none"}, "run_times": {"this_property": ["Our DFT code, r²SCAN single point with Bader charges (12 atoms, 500 k-points): 42 s on 4 vCPUs (AMD EPYC)."]}}